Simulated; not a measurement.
{"what": "The passage of one Mn atom through monolayer 1T-PtSe₂ with one Pt vacancy.", "series": ["Metals through monolayer 1T-PtSe₂ with one Pt vacancy (the metal changes)", "Mn through openings in monolayer 1T-PtSe₂ (the opening changes)", "Mn through sheets with one metal vacancy (the sheet changes)"], "method": "Plane-wave PAW DFT in our DFT code, with a smooth cutoff about 570 eV, Gaussian smearing of 0.01 eV, a dipole correction and a search for lower electronic states at each minimum and top. Structures, and every value that names no other method, are from r²SCAN+rVV10 on Γ alone, at its own lattice constant. The values of HSE06+rVV10, rev-vdW-DF2, RPBE are single points at those structures, and not their own minima or saddles. HSE06's rVV10 has our DFT code's own fitted damping. RPBE has no dispersion. Each value under energies includes the change that r²SCAN+rVV10 gave on a Γ-centred 3×3 k-mesh. The periodic cell is neutral, with one guest, and the sheet free-standing, with no substrate, metal film or field. Energies are static, with no zero-point or thermal terms, and with collinear spin and no spin–orbit coupling.", "search": "The learned potential PET-MAD-S 1.6 proposed the structures: it dropped the atom on up to ten spots of each face (or of one, where they're alike) and put it at 16 random places in the sheet, all within 2.7 Å of the defect's middle, and relaxed 2 ways through, of which 1 had its minima relaxed in DFT. The minima and tops given here were then relaxed in r²SCAN+rVV10, with every atom free and the cell fixed, the tops by a climbing elastic band. The atom was also dropped into the widest channel, and straight over the potential's best landing, in r²SCAN+rVV10 itself. The path is the lowest over all those hops, which may be joined through copies by symmetry. Hops that looked far lower than the highest weren't climbed. No path was tried on which the atom stays behind in place of one of the sheet's, so a lower route may exist. In the empty opening one Se has moved into the Pt site. If no minimum had that Se back and the guest on that site, one was started so.", "lab_check": "The barriers are unchecked, as we found no measured one for a metal's passage through a known opening. Against related measurements, mostly on supported sheets or bulk crystals, r²SCAN+rVV10 missed two of our marks. Taking a top under the free atom's energy plus 0.3 eV as passable, it gave 4 of 5 reported outcomes (3 of them inferred with DFT's help), but not the only one that was blocked, Au at bilayer silica. For K on graphene it gave a binding 46% (0.46 eV) stronger, and a height just over 7% lower, than those on graphite, against marks of 25% and 7%. It met our marks on 6 bond lengths in graphene's holes (1.2% off on average; 4 are EXAFS fits of N-doped carbon powders) and on adatoms' sites and magnetism (5 of 6 right, but not Co's site).", "known_errors": "The search can miss a lower path or minimum. A second one, with other random starts and twice the effort, moved 5 of 58 random cases' barriers by over 0.1 eV: one down by 0.4 eV (53%), and four up by 8 to 14%. Another learned potential led DFT to a barrier over 0.1 eV lower in 2 of 27 (by 4 to 5%), and to such a deeper minimum in 1 of 28 (by 7% of its binding). Cells about twice as large moved 10 barriers by 0.05 eV on average (1.5% of their mean, but 45% of the smallest), and their binding energies by up to 7%, though the cases that depend most on the k-mesh weren't among them. In 4 cases VASP, on the same structures, differed by up to 0.02 eV in the barrier (at most 8%) and up to 0.13 eV in the binding energy (29% of that one).", "definitions": "A minimum counts if the guest has pulled none of the sheet's atoms from its place and lies within 3.5 Å of the defect's axis, or else only where no other was found. A landing is the lowest such one that an atom dropped from that side relaxed into, which can lie within the sheet, or at which the proposed paths stopped at over 1.8 Å from the middle on that side, if the way from there has the same top. A barrier is the path's top over that landing, so it leaves out the energy to get away again afterwards. The binding energy is the free atom's and the empty sheet's, less that of the deepest minimum that counts, which needn't lie on the path. A height is over the sheet's middle plane, as that lies about the atom. The solid metal is Mn started in its antiferromagnetic γ form, which in r²SCAN+rVV10 slides to bcc. Here the atoms also count as in their places if all are within 1 Å of their sites in the perfect lattice, though moves and changed bonds count from the rebuilt empty opening.", "doubts": ["Some of these results are doubtful; see the notes after them."], "empty_sheet": {"cell": "Se32Pt15", "unstrained_lattice_constant_A": 3.684, "faces_are_alike": false, "widest_straight_channel_radius_to_the_nuclei_A": 1.81, "cell_moment_muB": {"r²SCAN+rVV10": 0.0, "HSE06+rVV10": 0.0, "rev-vdW-DF2": 0.0, "RPBE": 0.0}, "highest_filled_and_lowest_empty_level_from_the_upper_vacuum_eV": {"r²SCAN+rVV10": [-5.44, -4.6], "HSE06+rVV10": [-5.63, -4.49]}, "about": "This is the lowest form that was found from starts near the plain cut. One whose atoms have hopped to other sites could be lower.", "largest_move_as_the_opening_relaxed_A": 2.25, "rebuilt": "Its lowest form that was found, which is used here, has moved one Se from a height of -1.3 to -0.2 Å."}, "free_atom_moment_muB": {"r²SCAN+rVV10": 5.0, "HSE06+rVV10": 5.0, "rev-vdW-DF2": 5.0, "RPBE": 5.0}, "outcome": "From above the atom relaxes as far as it does from below, so no barrier was found on the way in. What holds it back is the depth of its minimum. Another drop stopped further out, at a height of 1.9 Å and 2.2 eV higher in r²SCAN+rVV10, and the hop in from there wasn't climbed. From below, another drop stopped further out, at a height of -1.3 Å and 3.3 eV higher in r²SCAN+rVV10, and the hop in from there wasn't climbed. In r²SCAN+rVV10 the opening holds the atom 5.5 eV more tightly than the perfect sheet does, so getting away costs more than passing.", "energies": {"barrier_from_above_eV": {"r²SCAN+rVV10": 0.0}, "barrier_from_below_eV": {"r²SCAN+rVV10": 0.0}, "binding_energy_eV": {"r²SCAN+rVV10": 7.56, "HSE06+rVV10": 6.89, "rev-vdW-DF2": 7.01, "RPBE": 6.44}, "deepest_minimum_over_the_solid_metal_eV": {"r²SCAN+rVV10": -4.1}, "deepest_minimum_over_an_adatom_on_the_perfect_sheet_eV": {"r²SCAN+rVV10": -5.49, "HSE06+rVV10": -5.14, "rev-vdW-DF2": -5.09, "RPBE": -5.02}}, "agreement": {"binding_energy": "The 4 functionals span 1.12 eV (15% of r²SCAN+rVV10's value), and agree on the sign."}, "landing_from_above": {"height_A": -0.0, "nearest_neighbours_A": {"Se": [2.5, 2.5, 2.5, 2.5, 2.5, 2.5]}, "guest_hirshfeld_moment_muB": 3.31, "guest_bader_charge_e": 1.17, "sheet_bonds_opened": ["Se–Se from 2.60 to 3.42 Å", "Se–Se from 2.61 to 5.00 Å", "Se–Se from 2.68 to 3.66 Å", "Se–Se from 2.68 to 3.65 Å", "Se–Se from 2.60 to 3.42 Å"], "sheet_bonds_made": ["Pt–Se from 3.55 to 2.51 Å", "Pt–Se from 3.55 to 2.51 Å"], "largest_move_of_a_sheet_atom_A": 2.25, "cell_moment_muB": {"r²SCAN+rVV10": 3.0, "HSE06+rVV10": 3.0, "rev-vdW-DF2": 3.0, "RPBE": 3.0}, "highest_filled_and_lowest_empty_level_from_the_upper_vacuum_eV": {"r²SCAN+rVV10": [-5.84, -4.7], "HSE06+rVV10": [-6.02, -4.7]}}, "landing_from_below": {"height_A": -0.0, "nearest_neighbours_A": {"Se": [2.5, 2.5, 2.5, 2.5, 2.5, 2.5]}, "guest_hirshfeld_moment_muB": 3.31, "guest_bader_charge_e": 1.17, "sheet_bonds_opened": ["Se–Se from 2.60 to 3.42 Å", "Se–Se from 2.61 to 5.00 Å", "Se–Se from 2.68 to 3.65 Å", "Se–Se from 2.68 to 3.65 Å", "Se–Se from 2.60 to 3.42 Å"], "sheet_bonds_made": ["Pt–Se from 3.55 to 2.51 Å", "Pt–Se from 3.55 to 2.51 Å"], "largest_move_of_a_sheet_atom_A": 2.24, "cell_moment_muB": {"r²SCAN+rVV10": 3.0, "HSE06+rVV10": 3.0, "rev-vdW-DF2": 3.0, "RPBE": 3.0}, "highest_filled_and_lowest_empty_level_from_the_upper_vacuum_eV": {"r²SCAN+rVV10": [-5.84, -4.7], "HSE06+rVV10": [-6.02, -4.7]}}, "structures": {"about": "Cartesian positions in Å, from r²SCAN+rVV10, of the guest and of 24 of the sheet's atoms about its way.", "cell": [[14.737, 0.0, 0.0], [-7.368, 12.763, 0.0], [0.0, 0.0, 17.0]], "empty": ["Se 1.89 -1.15 1.36", "Se 0.00 -0.21 -0.15", "Pt -1.84 3.14 -0.05", "Se 0.00 2.02 1.21", "Se -1.96 1.08 -1.46", "Se -1.82 5.26 1.28", "Se -3.68 4.21 -1.35", "Pt 1.82 -3.24 0.06", "Pt 3.67 -0.04 -0.03", "Se 3.62 -2.17 -1.35", "Pt 1.84 3.14 -0.05", "Se 3.67 2.09 1.30", "Se 1.96 1.08 -1.46", "Se 1.82 5.26 1.28", "Se 0.00 4.22 -1.39", "Se 5.51 1.01 -1.34", "Se 3.68 4.21 -1.35", "Pt -3.67 -0.04 -0.03", "Se -1.89 -1.15 1.36", "Se -3.62 -2.17 -1.35", "Se -3.67 2.09 1.30", "Se -5.51 1.01 -1.34", "Pt -1.82 -3.24 0.06", "Se 0.00 -4.28 1.34"], "landing_from_above": ["Mn 0.00 0.00 -0.01", "Se 1.83 -1.05 1.34", "Se 0.00 -2.11 -1.35", "Pt -1.83 3.18 0.00", "Se 0.00 2.11 1.34", "Se -1.83 1.06 -1.35", "Se -1.84 5.30 1.32", "Se -3.68 4.25 -1.32", "Pt 1.83 -3.18 0.00", "Pt 3.67 0.00 0.00", "Se 3.68 -2.13 -1.33", "Pt 1.83 3.18 0.00", "Se 3.68 2.12 1.32", "Se 1.83 1.06 -1.35", "Se 1.84 5.30 1.32", "Se 0.00 4.25 -1.33", "Se 5.52 1.06 -1.32", "Se 3.68 4.25 -1.32", "Pt -3.67 0.00 0.00", "Se -1.83 -1.05 1.34", "Se -3.68 -2.13 -1.33", "Se -3.68 2.12 1.32", "Se -5.52 1.06 -1.32", "Pt -1.83 -3.18 0.00", "Se 0.00 -4.25 1.32"], "landing_from_below": ["Mn 0.00 0.00 0.00", "Se 1.83 -1.05 1.35", "Se 0.00 -2.11 -1.35", "Pt -1.83 3.18 0.00", "Se 0.00 2.11 1.35", "Se -1.83 1.05 -1.35", "Se -1.84 5.31 1.32", "Se -3.67 4.25 -1.32", "Pt 1.83 -3.18 0.00", "Pt 3.67 0.00 0.00", "Se 3.68 -2.12 -1.33", "Pt 1.83 3.18 0.00", "Se 3.68 2.13 1.33", "Se 1.83 1.05 -1.35", "Se 1.84 5.31 1.32", "Se 0.00 4.25 -1.32", "Se 5.52 1.06 -1.32", "Se 3.67 4.25 -1.32", "Pt -3.67 0.00 0.00", "Se -1.83 -1.05 1.35", "Se -3.68 -2.13 -1.33", "Se -3.68 2.12 1.33", "Se -5.52 1.06 -1.32", "Pt -1.83 -3.18 0.00", "Se 0.00 -4.25 1.33"]}, "notes_on_the_results": {"doubts": ["The finer k-mesh moved r²SCAN+rVV10's binding energy from 7.13 to 7.56 eV, so it probably depends on the cell's size too."]}, "run_times": ["relaxation with r²SCAN+rVV10 in our DFT code (3 atoms): 9 s on 8 vCPUs (AMD EPYC).", "starting structures, relaxed by the learned potential PET-MAD-S 1.6 (47 atoms): 36 s on 4 vCPUs (AMD EPYC).", "r²SCAN+rVV10 relaxations in our DFT code, with searches for lower electronic states, 36 runs (47 to 48 atoms): 65 to 1,480 s each on 16 vCPUs (AMD EPYC, Intel Xeon).", "a search for resting places and paths, by the learned potential PET-MAD-S 1.6 (48 atoms): 433 s on 8 vCPUs (AMD EPYC).", "single points in our DFT code, with searches for lower electronic states, by r²SCAN+rVV10, rev-vdW-DF2, RPBE, 4 runs (1 to 48 atoms): 75 to 931 s each on 16 vCPUs (AMD EPYC, Intel Xeon).", "HSE06+rVV10 single point in our DFT code, started from r²SCAN+rVV10's, with searches for lower electronic states (48 atoms): 987 s on 16 vCPUs (Intel Xeon).", "HSE06+rVV10 single point in our DFT code, started from r²SCAN+rVV10's, with searches for lower electronic states (48 atoms): 25 s on one H100.", "HSE06+rVV10 single point in our DFT code, started from r²SCAN+rVV10's, with searches for lower electronic states, 2 runs (1 to 47 atoms): 17 to 75 s each on one H200.", "r²SCAN+rVV10 relaxation of the solid metal in our DFT code (2 atoms): 33 s on 8 vCPUs (AMD EPYC)."]}